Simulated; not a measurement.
{"formula": "Zr4Pt2N", "space_group": "Fd-3m", "property": "relaxed structure and formation energy", "method": {"name": "r²SCAN", "program": "dft", "known_error": "On alloys and other crystals with few anions or none in our tests, it missed measured formation enthalpies by 0.05 eV per atom and volumes by 1.5% on average. Its competing phases and elements may have used one too. Put on one zero, their energies agreed within 0.13 meV per atom in nine of ten, but about one magnetic run in fifty ended in another state."}, "notes": ["A learned potential took the relaxation's first steps, and DFT finished it. No distortion of lower symmetry was looked for, except any that an order of spins or orbitals brings, so the crystal may be unstable against one.", "The values with spin–orbit coupling rest on a further run, with no atom moved. All the others leave it out.", "The hull is built from a list of measured and predicted phases of these elements, in the same method. Most of those were relaxed by a learned potential and then loosely by DFT, which in a few left the potential's cell as it was.", "In our tests the cohesive energies of 22 transition metals missed by 0.4 eV per atom on average, and a compound carries its elements' errors in proportion.", "The states at the Fermi level are averaged over about 0.1 eV.", "A label such as Zr1 counts that element's sites, in the structure's order.", "The formation energy is relative to ω-Zr (lower in r²SCAN than its usual form), fcc Pt and N₂ molecules.", "Our list of phases has no other structure of this formula, so none was compared."], "values": {"formation_energy_eV_per_atom": -1.313, "energy_above_hull_meV_per_atom": 1, "cohesive_energy_eV_per_atom": 6.87, "band_gap_eV": 0.0, "states_at_fermi_level_per_eV_per_atom": 0.2, "unenhanced_sommerfeld_coefficient_mJ_per_K2_per_mol_of_atoms": 0.46, "density_g_per_cm3": 10.43, "volume_Å3_per_atom": 17.5, "magnetic_order": "none", "formation_energy_with_spin_orbit_eV_per_atom": -1.315, "band_gap_with_spin_orbit_eV": 0.0, "states_at_fermi_level_with_spin_orbit_per_eV_per_atom": 0.19, "dimensions_of_bonding": 3, "is_polar": false, "nearest_neighbours_Å": {"Zr–N": 2.33, "Zr–Pt": 2.77}, "neighbours": {"Zr1": "6 Pt at 2.80 Å and 6 Zr at 3.27 Å [icosahedron]", "Zr2": "2 N at 2.33 Å (144° apart), 4 Pt (2 at 2.77 and 2 at 3.26 Å) and 10 Zr (4 at 3.23, 2 at 3.27 and 4 at 3.35 Å)", "Pt": "9 Zr (3 at 2.77, 3 at 2.80 and 3 at 3.26 Å) and 3 Pt at 3.34 Å", "N": "6 Zr at 2.33 Å [NZr₆ octahedron]"}, "lowest_mixture_of_other_formulas": [{"formula": "Zr3PtN", "space_group": "Cmcm", "share_of_atoms": 0.714, "formation_energy_eV_per_atom": -1.357, "structure_is_from": "Alexandria"}, {"formula": "ZrPt", "space_group": "Cmcm", "share_of_atoms": 0.286, "formation_energy_eV_per_atom": -1.207, "structure_is_from": "the Materials Project"}], "energy_above_that_mixture_meV_per_atom": 1}, "structure": {"origin_choice": 2, "cell": {"a": 12.514}, "sites": [["Zr", "16c", 0, 0, 0], ["Zr", "48f", 0.4427, 0.125, 0.125], ["Pt", "32e", 0.2194, 0.2194, 0.2194], ["N", "16d", 0.5, 0.5, 0.5]], "relaxed_in": "r²SCAN", "before_relaxation": {"source": "a calculated one from the Materials Project", "space_group": "Fd-3m", "origin_choice": 2, "cell": {"a": 12.515}, "sites": [["Zr", "16c", 0, 0, 0], ["Zr", "48f", 0.4425, 0.125, 0.125], ["Pt", "32e", 0.2194, 0.2194, 0.2194], ["N", "16d", 0.5, 0.5, 0.5]]}}, "notes_on_the_results": {"notes": ["The relaxed crystal is itself among the listed phases, one from the Materials Project, and the Materials Project or the COD lists a sample in its space group.", "No lower state came from starting with parallel spins."]}, "run_times": {"relaxation_and_ground_state": ["r²SCAN single point, 4 runs (28 atoms): from 18 s (4×4×4 k-mesh, light settings) to 38 s (4×4×4 k-mesh, spin-polarised, light settings) on 4 vCPUs (AMD EPYC), summing to 1.9 min.", "r²SCAN single point (28 atoms, 6×6×6 k-mesh): 11 s on 16 vCPUs (AMD EPYC).", "r²SCAN relaxation (28 atoms, 5×5×5 k-mesh, 4 steps): 15 s on 16 vCPUs (AMD EPYC).", "r²SCAN single point with band energies (28 atoms, 5×5×5 k-mesh, bands at 32 k-points): 18 s on 16 vCPUs (AMD EPYC).", "r²SCAN single point with density of states (28 atoms, 4×4×4 k-mesh, 8×8×8 k-mesh for the density of states): 16 s on 16 vCPUs (AMD EPYC).", "r²SCAN+SOC single point with density of states (28 atoms, 4×4×4 k-mesh, 8×8×8 k-mesh for the density of states): 52 s on 16 vCPUs (AMD EPYC).", "Together these used 37 vCPU-minutes."]}}